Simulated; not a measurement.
{"material": "P-3m1 Ta₂C(0001) on P6₃/mmc Tb(0001)", "family": "joints between two conductors", "design": {"substrate": "Tb", "film": "Ta2C", "fit": 1}, "method": "One abrupt interface between two stoichiometric slabs in vacuum, at 0 K, with the film strained to the substrate. Indices are on the axes of each space group's standard setting. Each crystal was relaxed beforehand in r²SCAN+rVV10 in VASP. The learned potential PET-MAD ranked its faces and endings, and with D3 chose the arrangement, and but for magnetic metals and some other magnets set the film's thinning and inner displacements and each slab's far face, which DFT holds as they are. r²SCAN+rVV10 in our DFT code (PAW, 480 eV, dipole correction) relaxed up to 6 Å on each side of the interface, and the same atoms of each slab alone, for up to three pairs of endings. The values are those of the pair with the highest work of separation less the cost of its two cuts, which is the potential's less what the bare slabs gain in DFT.", "check_against_measurements": {"summary": "The works were compared with published values for 30 pairs. The 6 pairs of solid elements, whose values rest on estimated surface energies, were 0.27 J/m² off (root mean square), but the 24 of a metal on a carbide, nitride or boride, mostly measured as liquid drops and then raised by 28% (the median by which the solid metals' calculated surface energies exceed their liquids' measured surface tensions), were 1.3 J/m² too high on average, and their differences hardly beat predicting none (1.15 against 1.26 J/m²). The work functions of 41 faces, nearly all of elements, were 0.31 eV off, and 0.11 eV too low on average. Works between other compounds, and the distance, are unchecked. About a fifth of the library was added after this comparison: most of its magnets, ordered alloys and semimetals, every crystal of over 24 atoms, and those with Pr, Nd or a noble gas.", "properties": {"work of separation": {"bar": "missed, with an error in a change of 1.18 J/m², against a bar of 0.45 and 1.44 for predicting no change", "least_change_taken_as_resolved": "1.45 J/m²"}, "contact potential": {"bar": "missed, with an error in a change of 0.41 eV, against a bar of 0.30 and 0.82 for predicting no change", "least_change_taken_as_resolved": "0.45 eV"}}}, "known_limit": "Where our DFT code holds a lanthanide's 4f shell in the core, it uses pslibrary's PAW files with an added f projector. That projector was set by agreement with VASP, so a repeat in VASP isn't wholly independent.", "warnings": ["The 4f electrons of Tb are held in the core, as for a trivalent atom, by pslibrary's PAW files with an added f projector that was set by agreement with VASP.", "Nothing tests how far the two crystals would react in time, or whether this interface could be grown. Other faces, endings or oxygen contents can give very different values."], "substrate": {"formula": "Tb", "space_group": "P6_3/mmc", "lattice_lengths_A": [3.636, 3.636, 5.632], "face": "(0001)", "cells_in_the_ending": 1, "outer_planes_before_relaxing": "Tb, Tb at 2.8 Å", "bare_work_function_eV": 3.35}, "film": {"formula": "Ta2C", "space_group": "P-3m1", "lattice_lengths_A": [3.103, 3.103, 4.935], "face": "(0001)", "cells_in_the_ending": 1, "outer_planes_before_relaxing": "Ta, C at 1.3 Å, Ta at 2.5 Å", "on_the_relaxed_bare_face": "each element's outermost atom lies at a depth of 0.0 Å for Ta and 1.2 Å for C", "note": "The lattice lengths are the unstrained crystal's, and the bare levels the strained film's.", "bare_work_function_eV": 5.04}, "fit": "4 cells of Ta₂C(0001) on 3 of Tb(0001), with [2-1-10] along [1-100], in 34.4 Å² and 51 atoms; the film is strained by +1.5% and +1.5% in the plane and −0.9% along its normal", "values": {"work_of_separation_J_per_m2": 3.41, "shortest_distance_across_A": 3.01, "contact_potential_eV": 1.69}, "standard_errors": {}, "definitions": {"work_of_separation_J_per_m2": "The energy to part the interface into two relaxed slabs, with the film still strained.", "shortest_distance_across_A": "The shortest distance between an atom of the substrate and one of the film.", "contact_potential_eV": "The film's work function less the substrate's, on the bare faces that join."}, "search": ["the learned potential PET-MAD, with D3's dispersion, relaxed 32 placings, and has a work of separation of 3.54 J/m² for this one", "Tb ends, before relaxing and in one cell of its face, in Tb, Tb at 2.8 Å", "Ta₂C ends, before relaxing and in one cell of its face, in Ta, C at 1.3 Å, Ta at 2.5 Å", "the potential has no spin, and was given Y in place of Tb"], "other_endings": [], "bonding": "shortest distance across 3.01 Å (Ta–Tb, the film's atom first); contacts within 1.17 times their covalent radii and 0.7 Å of both atoms' shortest: Ta–Tb 17.5 per nm² at 3.01–3.37 Å", "structure": {"cell_A": [[0.0, 6.298, 0.0], [-5.454, -3.149, 0.0], [0.0, 0.0, 40.32]], "symbols": "Tb Tb Tb Tb Tb Tb Tb Tb Tb Tb Tb Tb Tb Tb Tb Ta C Ta Ta C Ta Ta C Ta Ta C Ta Ta C Ta Ta C Ta Ta C Ta Ta C Ta Ta C Ta Ta C Ta Ta C Ta Ta C Ta", "substrate_atoms": 15, "positions_from_the_learned_potential_A": [[-1.82, 1.04, 7.04], [-3.64, 2.1, 9.77], [-1.82, 1.05, 12.63], [-3.62, 2.1, 15.49], [-1.71, 0.97, 18.4], [-3.64, 4.19, 7.04], [-5.45, -1.05, 9.77], [-3.64, -2.1, 12.63], [-5.45, -1.05, 15.49], [-3.73, -2.15, 18.41], [-0.0, 4.19, 7.04], [-1.82, 5.25, 9.77], [0.0, 4.2, 12.63], [-1.81, 5.25, 15.49], [-5.43, 1.17, 18.4], [-1.78, 0.02, 33.28], [-3.59, 0.02, 32.04], [-2.68, 1.6, 30.83], [-1.78, 0.02, 28.42], [-3.6, 0.02, 27.18], [-2.69, 1.6, 25.95], [-1.78, 0.01, 23.54], [-3.6, 0.02, 22.29], [-2.74, 1.63, 21.11], [-1.78, 3.17, 33.28], [-3.59, 3.17, 32.04], [-2.68, 4.75, 30.83], [-1.78, 3.17, 28.42], [-3.6, 3.17, 27.18], [-2.69, -1.55, 25.95], [-1.79, 3.17, 23.55], [-3.6, 3.19, 22.31], [-2.64, 4.77, 21.11], [-4.5, -1.55, 33.28], [-0.87, 1.6, 32.04], [-5.41, 0.02, 30.83], [-4.51, -1.55, 28.42], [-0.87, 1.6, 27.18], [-5.42, 0.02, 25.95], [-4.52, -1.56, 23.54], [-0.89, 1.58, 22.31], [-5.42, -0.04, 21.11], [-4.5, 1.6, 33.28], [-0.87, 4.75, 32.04], [-5.41, 3.17, 30.83], [-4.51, 1.6, 28.42], [-0.87, 4.75, 27.18], [-5.42, -3.13, 25.95], [-4.51, 1.59, 23.54], [-0.85, 4.73, 22.31], [-5.42, 3.17, 21.08]], "relaxed_positions_A": [[-1.82, 1.04, 7.04], [-3.64, 2.1, 9.77], [-1.82, 1.05, 12.63], [-3.63, 2.1, 15.44], [-1.72, 0.98, 18.3], [-3.64, 4.19, 7.04], [-5.45, -1.05, 9.77], [-3.64, -2.1, 12.63], [-5.45, -1.05, 15.43], [-3.74, -2.14, 18.3], [-0.0, 4.19, 7.04], [-1.82, 5.25, 9.77], [0.0, 4.2, 12.63], [-1.82, 5.25, 15.43], [-5.43, 1.17, 18.3], [-1.78, 0.02, 33.27], [-3.6, 0.02, 32.03], [-2.69, 1.6, 30.82], [-1.79, 0.02, 28.41], [-3.6, 0.02, 27.17], [-2.7, 1.6, 25.94], [-1.79, 0.01, 23.5], [-3.61, 0.02, 22.27], [-2.72, 1.61, 21.07], [-1.78, 3.17, 33.27], [-3.6, 3.17, 32.03], [-2.69, 4.74, 30.82], [-1.79, 3.17, 28.41], [-3.6, 3.17, 27.17], [-2.7, -1.55, 25.94], [-1.79, 3.17, 23.51], [-3.61, 3.18, 22.28], [-2.67, 4.75, 21.06], [-4.51, -1.56, 33.27], [-0.87, 1.6, 32.03], [-5.42, 0.02, 30.82], [-4.51, -1.55, 28.41], [-0.88, 1.6, 27.17], [-5.42, 0.02, 25.94], [-4.52, -1.56, 23.5], [-0.89, 1.58, 22.28], [-5.43, -0.02, 21.07], [-4.51, 1.59, 33.27], [-0.87, 4.74, 32.03], [-5.42, 3.17, 30.82], [-4.51, 1.6, 28.41], [-0.88, 4.74, 27.17], [-5.42, -3.13, 25.94], [-4.51, 1.6, 23.5], [-0.87, 4.74, 22.28], [-5.43, 3.16, 21.01]], "largest_force_eV_per_A": 0.014}, "run_times": ["structure search with the learned potential PET-MAD and D3 (51 atoms): 66 s on 16 vCPUs (AMD EPYC).", "r²SCAN+rVV10 relaxation of a slab in our DFT code, 3 runs (15 to 51 atoms): 15 to 286 s each on 16 vCPUs (AMD EPYC, Intel Xeon).", "r²SCAN+rVV10 single point of a slab in our DFT code, 3 runs (15 to 51 atoms): 39 to 115 s each on 16 vCPUs (Intel Xeon)."]}